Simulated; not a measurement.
{"formula": "Sc4NBrCl4", "space_group": "C2/m", "property": "Bader charges", "method": {"name": "r²SCAN, with Bader's analysis of the density", "program": "our DFT code", "known_error": "In our tests on over 100 crystals, our DFT code's and VASP's mean charges of an element differed by 0.01 e in the median, and by about 0.3 e at most, in perchlorates, where our DFT code's match a calculation with all the electrons."}, "notes": ["Sites are numbered by element in the order of the structure's list, and are given only where an element's atoms differ by 0.05 e or more.", "A Bader charge is not an oxidation state: in a salt it's usually smaller, and in an alloy it also counts how the atoms share the space.", "Our own script averages the atoms' charges, and gives any maximum of the density on a bond between two like atoms of a non-metal or metalloid to those atoms.", "Electrons between the atoms, as in an electride, count as an atom's unless the density has a maximum there."], "caution": "The crystal's structure or ground state is in some doubt; see the notes after the results.", "values": {"mean_charges_e": {"Sc": 1.56, "N": -2.22, "Br": -0.79, "Cl": -0.81}, "charges_of_unlike_sites_e": {"Sc1": 1.6, "Sc2": 1.53}, "mean_basin_volumes_Å3": {"Sc": 11.1, "N": 16.0, "Br": 31.3, "Cl": 27.1}}, "structure": {"cell": {"a": 15.857, "b": 3.482, "c": 7.466, "beta": 103.8}, "sites": [["Sc", "4i", 0.1392, 0, 0.0726], ["Sc", "4i", 0.5001, 0, 0.1944], ["N", "2a", 0, 0, 0], ["Br", "2c", 0, 0, 0.5], ["Cl", "4i", 0.331, 0, 0.1606], ["Cl", "4i", 0.3348, 0, 0.672]], "relaxed_in": "r²SCAN", "starting_structure": "a calculated one from the Open Quantum Materials Database"}, "ground_state": {"method": "r²SCAN", "program": "our DFT code", "energy_above_hull_meV_per_atom": 30, "magnetic_order": "none"}, "notes_on_the_results": {"notes": ["The remaining notes are on the crystal's structure and ground state.", "The ground state's bands, in r²SCAN, touch or overlap only slightly, and that functional can close a real gap."]}, "run_times": {"this_property": ["Our DFT code, r²SCAN single point with Bader charges (10 atoms, 525 k-points): 23 s on 16 vCPUs (Intel Xeon)."]}}